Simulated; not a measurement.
{"fragment": "SiH3SiH2", "formula": "Si2H5", "covered_by": "CO*, 12 in the cell, or 9.7 a nm²", "face": "tetragonal MoSi₂(112)", "about": "Part of a network of reactions for the thermal atomic layer deposition of MoSi2 on itself. The slab was cut from the crystal at rev-vdW-DF2's lattice (a = 3.215, c = 7.867 Å), and is 8.3 Å thick, with its lowest 57% of atoms held and Si outermost. In rev-vdW-DF2 it had the lowest surface energy of 19 endings of 9 low-index faces that aren't polar, each in its smallest cell, at chemical potentials midway between those of the film's equilibria with its two neighbouring solids. In rev-vdW-DF2's tests of this slab with Cl, CO and an adatom, a finer k-mesh than the energies' moved an energy of adsorption by up to 0.02 eV (1.8%), a wider cell (where the site was the same) by 0.03 eV (2.3%), and more held layers by 0.09 eV (7.4%), where the percentages are of those energies' mean size. Its outer atoms shift off their symmetric places, in patterns that lie within 0.02 eV a cell of one another. The film is taken to be this form of the crystal, though it may grow in another, or be amorphous.", "method": "Plane-wave PAW DFT in our DFT code. rev-vdW-DF2 made the structures and vibrations, from starts that learned potentials proposed, and r²SCAN+rVV10, optB88-vdW and RPBE are single points on those structures. optB88-vdW is close kin to rev-vdW-DF2, so their agreement shows little. RPBE has no dispersion, so it binds large fragments too weakly, to the slab and to each other. A star marks what is adsorbed. Energies are electronic, with no zero-point energy unless they say so. PET-MAD ran with D3 dispersion. The slab is Mo24Si60, with its lowest 48 atoms held, in a cell of 1.24 nm² by 27.5 Å, with a dipole correction. Its k-mesh is 2×2 shifted for structures and 3×3 for energies, which are extrapolated from a Gaussian smearing of 0.2 eV. Each energy had a search for lower electronic states. rev-vdW-DF2's also tested for a magnet, and the other methods have spin only where it found one. In a bond or a structure the slab's atoms are marked (s) and the layer's (l), and z is from the slab's highest atom under the layer alone. Atoms count as bonded within 1.22 times the sum of their covalent radii plus 0.1 Å, and hollows of different stacking aren't told apart. Wavenumbers are with the slab held still, so by the reduced mass the stretch of a bond to one of its atoms is too low, by up to about half where that atom is much the lighter. The layer is held still too, so the stretch of a heavy atom's bond to one of its light atoms can be several times too low. The layer's copies are spectators, and whatever the equation names is added to them. Every structure has that same count, which stay whole on the slab but are arranged anew, and its energy is taken against the layer alone, as its own search arranged it, which needn't be the lowest way. What is added can squeeze the spectators into the rest of a small cell, which can cost more than on a wide face at this coverage. Only a metal atom that is added, bare or in a complex, may bond to spectators, and not if one of its ligands is their like. Any other bond to one counts as another species, and so as another step. Whether such a layer would form, or last at a process's temperature, isn't tested here.", "the_layer_alone_in_rev-vdW-DF2": {"copies_by_their_bonds": {"C to 2 Si": 5, "C to 1 Mo": 3, "C to 1 Mo and 1 Si": 2, "C to 2 Si; O to 1 Si": 1, "C to 1 Si": 1}, "it_rebuilds_the_face": "It moves atoms of the slab by up to about 1.7 Å."}, "known_errors": ["Against 9 binding energies of H, O and small molecules on Ru, Rh and Ir, derived from measurements, the mean absolute error was 0.33 eV (29% of the mean size) in rev-vdW-DF2, 0.49 (43%) in r²SCAN+rVV10, 0.33 (29%) in optB88-vdW and 0.29 (25%) in RPBE. In rev-vdW-DF2, all of them were too strong. RPBE's error is mostly that of NH₃ and two alkanes, which it binds too weakly or not at all. In rev-vdW-DF2, 7 differences between them of over 0.2 eV (0.61 on average) were 25% off, and 100% had the right sign. So rev-vdW-DF2 missed our pass mark (0.2 eV and 25%, with differences under 50% off and 85% right in sign). Trends between faces are barely tested. No measured case had a halogen, a precursor or a large ligand, or was on Mo or a compound.", "That check is of clean faces. Among spectators only two values were checked, water's binding among O on Ru and CO's barrier to burning among O on Rh (with 0.44 of a layer, against the measured 0.5), and the mean absolute error was 0.18 eV (20% of the mean size) in rev-vdW-DF2, 0.33 (37%) in r²SCAN+rVV10, 0.18 (21%) in optB88-vdW and 0.27 (30%) in RPBE. These are too few for a pass.", "A lower arrangement may exist. A fragment that is no step's reactant has seldom had such a start.", "It found one for 1 of the 2 that had none.", "In 14 random cases with no spin in the narrower cells, VASP's r²SCAN+rVV10 gave the saddles' heights over their two ends within 0.008 eV of this program's on average (1.0% of their mean size), and 0.04 eV at worst."], "search": "The learned potential PET-MAD relaxed 124 starts, and then 96 changes to the lowest. Some were set aside, as two spectators came within bonding distance (32 starts); it bonded to a spectator (23 starts); one of the slab's atoms left its site (5 starts); a spectator rose out of contact with the slab (3 starts); it broke up (1 start). Another learned potential relaxed the lowest again. DFT relaxed 3 of the proposed structures.", "reaction": "2 SiH4(g) → SiH3SiH2* + 1.5 H2(g)", "its_energy_eV": {"clean": {"rev-vdW-DF2": -0.91, "r²SCAN+rVV10": -0.96, "optB88-vdW": -0.94, "RPBE": -0.37}}, "in_rev-vdW-DF2": {"bonded": "Si to 1 Si", "bonded_on_the_clean_face": "Si to 1 Si", "bonds_to_the_slab_Å": {"Si1–Si(s)": [2.38]}, "own_bonds_Å": {"Si1–H2": 1.5, "Si1–H3": 1.5, "Si1–Si4": 2.35, "Si4–H5": 1.49, "Si4–H6": 1.49, "Si4–H7": 1.49}, "bader_charge_e": 0.3, "bader_charges_e": {"Si1": 1.28, "H2": -0.62, "H3": -0.62, "Si4": 2.15, "H5": -0.62, "H6": -0.62, "H7": -0.64}, "work_function_eV": {"the_layer_alone": 5.43, "with_it": 5.61}, "wavenumbers_cm-1": "56 70 122 156 160 255 417 435 494 524 651 675 837 907 916 923 2103 2117 2153 2184 2199", "to_the_nearest_spectators_Å": ["H3–O(l) 2.90", "H6–O(l) 2.91", "Si1–O(l) 3.06"], "structure_Å": "Si1 0.00 0.00 1.98; H2 -1.41 -0.52 2.08; H3 -0.11 1.49 2.07; Si4 1.42 -0.89 3.64; H5 1.63 -2.35 3.41; H6 2.71 -0.15 3.64; H7 0.71 -0.68 4.94; Si(s) 0.48 -0.36 -0.32; O(l) 1.33 4.00 1.84; O(l) 5.24 0.41 2.31; O(l) 2.46 1.70 1.35"}, "doubts": ["Some of these results are doubtful; see the notes after them."], "notes_on_the_results": {"doubts": ["SiH3SiH2*, with the layer, moves an atom of the slab by about 1.66 Å, so it doesn't simply lie on the face as that was cut.", "In rev-vdW-DF2 2 of 3 starts of SiH3SiH2* didn't stay as they were. The lowest of those bonded to a spectator, or changed or pushed off one, 1.01 eV below the given state, which may be short-lived."]}, "run_times": ["a search for a fragment's layers with the learned potential PET-MAD (128 atoms): 5,764 s on 16 vCPUs (AMD EPYC).", "anneals by molecular dynamics, and relaxations with a learned potential, and not DFT (108 atoms): 107 s on one shared H100.", "relaxations with a learned potential, and not DFT, 2 runs (108 to 115 atoms): 2 to 5 s each on one shared H100.", "rev-vdW-DF2 relaxation of a slab in our DFT code, 8 runs (108 to 115 atoms): 135 to 788 s each on 16 vCPUs (AMD EPYC, Intel Xeon).", "rev-vdW-DF2 single point on a slab in our DFT code, with a search for lower electronic states, 6 runs (108 to 115 atoms): 24 to 604 s each on 16 vCPUs (AMD EPYC, Intel Xeon).", "a search for a fragment's poses with the learned potential PET-MAD (91 atoms): 142 s on 16 vCPUs (AMD EPYC).", "a search for a fragment's poses among spectators with the learned potential PET-MAD (115 atoms): 929 s on 16 vCPUs (Intel Xeon).", "r²SCAN+rVV10 single point on a slab in our DFT code, with a search for lower electronic states, 3 runs (108 to 115 atoms): 128 to 616 s each on 16 vCPUs (AMD EPYC, Intel Xeon).", "optB88-vdW single point on a slab in our DFT code, with a search for lower electronic states, 3 runs (108 to 115 atoms): 49 to 139 s each on 16 vCPUs (AMD EPYC, Intel Xeon).", "RPBE single point on a slab in our DFT code, with a search for lower electronic states, 3 runs (108 to 115 atoms): 45 to 64 s each on 16 vCPUs (AMD EPYC, Intel Xeon).", "rev-vdW-DF2 force constants of an adsorbate by finite differences in our DFT code, 2 runs (115 atoms): 275 to 315 s each on 16 vCPUs (AMD EPYC)."]}